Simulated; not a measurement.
{"formula": "K3BP2", "space_group": "C2/c", "property": "electric field gradients and quadrupole couplings", "method": {"name": "r²SCAN+rVV10", "program": "dft", "known_error": "In our tests on 74 crystals, 83 quadrupole couplings of various elements lay typically 10% from the measured ones, and within 25% four times in five, though small ones can be far off."}, "notes": ["The gradients are for atoms at rest. Vzz is the tensor's principal value of largest size. A coupling is the size of eQVzz/h, for the isotope's tabulated quadrupole moment Q (Stone, IAEA, INDC(NDS)-0833, 2021). A site's number counts its element's sites in the structure's order.", "The remaining notes are on the crystal's structure and ground state.", "The gap in r²SCAN+rVV10 is typically 20 to 30% too narrow, by our tests."], "caution": "Some of these results are doubtful; see the notes after them.", "values": {"sites": {"K1": {"Vzz_1e21_V_per_m2": -1.41, "asymmetry": 0.83, "isotope": "39K", "quadrupole_coupling_size_MHz": 2.06, "highest_NQR_line_MHz": 1.14}, "K2": {"Vzz_1e21_V_per_m2": 1.48, "asymmetry": 0.25, "isotope": "39K", "quadrupole_coupling_size_MHz": 2.15, "highest_NQR_line_MHz": 1.09}, "B": {"Vzz_1e21_V_per_m2": -2.92, "asymmetry": 0.0, "Vzz_axis": "towards a neighbouring P", "isotope": "11B", "quadrupole_coupling_size_MHz": 2.86, "highest_NQR_line_MHz": 1.43}, "P": {"Vzz_1e21_V_per_m2": -2.09, "asymmetry": 0.06}}}, "structure": {"cell": {"a": 9.245, "b": 8.787, "c": 8.996, "beta": 111.52}, "sites": [["K", "4e", 0, 0.152, 0.25], ["K", "8f", 0.2049, 0.4492, 0.9829], ["B", "4e", 0, 0.7826, 0.25], ["P", "8f", 0.1279, 0.2217, 0.6443]], "relaxed_in": "r²SCAN+rVV10", "starting_structure": "a measured one from the Crystallography Open Database"}, "ground_state": {"method": "r²SCAN+rVV10", "program": "dft", "energy_above_hull_meV_per_atom": 0, "magnetic_order": "none"}, "notes_on_the_results": {"notes": ["By Löwdin's projections, B's p orbital along the axis of Vzz holds 1.00 electrons, and the two across it 0.81 each on average. These counts move charge from anions to cations, so they compare only between sites with like neighbours, and to about 0.03 electron. In our tests an imbalance of under 0.2 electron followed the gradient poorly.", "Where the asymmetry is near 1, Vzz's sign and axis say little."]}, "run_times": {"this_property": ["r²SCAN+rVV10 single point with electric field gradients (12 atoms, 147 k-points): 6 s on 16 vCPUs (AMD EPYC).", "r²SCAN+rVV10 single point (12 atoms, 147 k-points): 11 s on 16 vCPUs (AMD EPYC).", "Together these used 4.5 vCPU-minutes."]}}